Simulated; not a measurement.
{"formula": "TiSe", "space_group": "P-6m2", "property": "orbital make-up of the electronic states", "method": {"name": "r²SCAN, with Löwdin's projections of the states", "program": "our DFT code", "known_error": "In our tests on 61 crystals, our DFT code and VASP agreed within 0.05 eV on a centre and 1 point on a share nine times in ten, but another choice of orbitals often changes a share by 10 to 60% of itself, and typically moves a centre by 0.1 eV, or by 0.3 for an early metal's d and 0.7 for a metal's p."}, "notes": ["Our DFT code projects the states on free atoms' orbitals, made orthogonal by Löwdin's method, and our own script averages over energy, so counts and shares are approximate.", "A shell's centre is the mean energy of the middle 80% of its filled states, over all its element's atoms, and its marks are the means around their 10% and 90% points. Its count includes its share of the bonds, so a formally empty shell has one too.", "Energies are from the Fermi level, and states are counted down to −17 eV. A shell may have gaps between its marks, so its centre is a mean and needn't be a level. Weight in a distant band can pull a mark far out, and the centre too.", "Densities of states are of both spins, and are converged to about 5%, except beside narrow peaks and in dips. Those at the Fermi level are averaged over about 0.1 eV, so beside a steep edge they take in its tail.", "The rest of the states lies in shells that aren't named, such as most elements' outer s, or in no orbital, as between the atoms. Most metals' empty p shells aren't projected on, so their neighbours' counts and shares take in part of that weight.", "These states are calculated without spin–orbit coupling, which would split Se 4p."], "values": {"filled_shells": {"Ti 3d": {"electrons_per_atom": 3.0, "centre_eV": -2.29, "lower_mark_eV": -7.0, "upper_mark_eV": -0.5}, "Se 4p": {"electrons_per_atom": 4.5, "centre_eV": -4.96, "lower_mark_eV": -6.8, "upper_mark_eV": -3.2}}, "states_at_the_fermi_level_per_eV_per_atom": 0.17, "mean_states_per_eV_per_atom_in_ranges_from_the_fermi_level": {"−1.5 to 0 eV": 0.65, "−0.3 to 0 eV": 0.18, "0 to 0.3 eV": 0.22, "0 to 1.5 eV": 0.91}, "shares_at_the_fermi_level_percent": {"Ti 3d": 96, "Se 4p": 1, "the rest": 3}, "states_at_the_fermi_level_per_eV_per_atom_of_its_element": {"Ti 3d": 0.33, "Se 4p": 0.003}}, "structure": {"cell": {"a": 3.418, "c": 3.38}, "sites": [["Ti", "1a", 0, 0, 0], ["Se", "1d", "1/3", "2/3", 0.5]], "relaxed_in": "r²SCAN", "starting_structure": "a calculated one from the Open Quantum Materials Database"}, "ground_state": {"method": "r²SCAN", "program": "our DFT code", "energy_above_hull_meV_per_atom": 0, "magnetic_order": "none"}, "notes_on_the_results": {"notes": ["Within 1.5 eV of the Fermi level the density of states, per eV and atom and averaged over about 0.1 eV, is highest (2.23) at the upper end of that range. Within 1.5 eV of the Fermi level it is lowest (0.15) at −0.05 eV."]}, "run_times": {"this_property": ["Our DFT code, r²SCAN single point with density of states (2 atoms, 1,584 k-points, 9,196-point k-mesh for the density of states): 12 s on 4 vCPUs (AMD EPYC)."]}}